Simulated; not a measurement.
{"formula": "YCu2", "space_group": "Imma", "property": "relaxed structure and ground state", "method": {"name": "revPBE", "program": "dft", "in_general": "The crystal is relaxed with density functional theory in a plane-wave PAW code, using revPBE, a GGA functional, with spin. DFT starts from a learned potential's guess (PET-MAD or PET-OMat) where that lies near the starting structure, and from the starting structure too where the guess goes far. A few collinear magnetic orders are tried wherever a moment survives, and the relaxation keeps the starting symmetry unless such an order lowers it. All this is at 0 K, for perfectly ordered crystals, without zero-point energy, spin–orbit coupling, a Hubbard U or long-range dispersion forces."}, "values": {"volume_Å3_per_atom": 18.55, "density_g_per_cm3": 6.45, "formation_energy_eV_per_atom": -0.274, "band_gap_eV": 0.0, "magnetic_order": "none"}, "structure": {"cell": {"a": 4.314, "b": 6.936, "c": 7.439}, "sites": [["Y", "4e", 0, 0.25, 0.0414], ["Cu", "8h", 0, 0.0482, 0.6648]], "relaxed_in": "revPBE", "starting_structure": "a measured one from the Crystallography Open Database", "before_relaxation": {"space_group": "Imma", "cell": {"a": 4.308, "b": 6.891, "c": 7.303}, "sites": [["Y", "4e", 0, 0.25, 0.046], ["Cu", "8h", 0, 0.052, 0.662]]}}, "measured": ["Measured at an unlisted temperature: a = 4.308 Å, b = 6.891 Å and c = 7.303 Å (Kejriwal and Ryba, Acta Crystallographica 16, 853, 1963; COD 2310298). The relaxed volume is 2.7% larger. In the measured cell, the relaxed fractional coordinates put every atom within 0.04 Å of its measured place."], "notes_on_the_results": {"notes": ["Relaxed YCu₂: space group Imma, 6 atoms in the primitive cell, 18.55 Å³ per atom, 6.45 g/cm³", "Neighbours: Y has 12 Cu (4 at 2.99, 2 at 3.01 and 6 at 3.13 Å) and 2 Y at 3.52 Å. Cu has 4 Cu (2 at 2.50, 1 at 2.54 and 1 at 2.80 Å) and 6 Y (2 at 2.99, 1 at 3.01 and 3 at 3.13 Å).", "Formation energy: −0.274 eV per atom, from hcp Y (space group P6_3/mmc) and fcc Cu (space group Fm-3m).", "Magnetism: no moments. No lower state came from starting with parallel or opposed spins.", "Band gap (revPBE): none, so it is a metal. The density of states at the Fermi level, averaged over about 0.1 eV, is 0.61 per eV per atom."]}, "run_times": {"this_calculation": ["revPBE single point, 10 runs: from 3 s (6 atoms, 384 k-points, light settings) to 32 s (12 atoms, 144 k-points, spin-polarised, light settings) on 4 vCPUs, summing to 2.4 min.", "revPBE single point, 2 runs (12 atoms, 192 k-points, spin-polarised, light settings): 8 to 10 s each on 16 vCPUs (AMD EPYC).", "revPBE relaxation (6 atoms, 360 k-points, 8 steps): 60 s on 4 vCPUs (Intel Xeon).", "revPBE relaxation (6 atoms, 768 k-points, 6 steps): 28 s on 16 vCPUs (Intel Xeon).", "revPBE single point with band energies (6 atoms, 500 k-points, bands at 317 k-points): 17 s on 4 vCPUs (Intel Xeon).", "Together these used 27 vCPU-minutes."]}}